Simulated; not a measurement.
{"material": "amorphous Zr₃₇Al₃₄Ta₂₉ oxide", "nominal_atomic_percent": {"Al": 11.43, "O": 66.39, "Ta": 9.75, "Zr": 12.44}, "how_its_cells_were_made": "The learned potential PET-MAD-S 1.6 cooled 6 melts of about 102 atoms (starting temperature 4100 to 4500 K) at 89 to 99 K/ps, with its pressure corrected to DFT's, to 45% of their starting temperature, and then to 300 K in a few ps. VASP, in r²SCAN+rVV10 without spin, then relaxed each glass's atoms and volume at 0 K. Springs kept the hot anions from pairing. So fast a quench leaves more disorder than a real glass has, and the composition may really crystallise or unmix.", "cell": "Number 5 of 6. One cell's values scatter about the glass's.", "atoms_in_the_cell": {"Al": 11, "O": 68, "Ta": 11, "Zr": 12}, "structure": {"method": "A learned potential's quench, last relaxed in r²SCAN+rVV10 by our DFT code.", "cubic_cell_side_angstrom": 10.934, "positions_angstrom": {"Al": [[0.98, 0.47, 0.65], [8.59, 5.36, 9.13], [1.45, 2.38, 7.07], [0.01, 3.0, 9.99], [8.42, 10.15, 4.75], [3.07, 9.72, 7.92], [1.01, 7.54, 9.09], [4.69, 4.91, 3.41], [3.04, 7.51, 5.82], [4.1, 0.99, 10.3], [9.28, 4.9, 4.6]], "O": [[4.25, 8.32, 4.82], [2.9, 1.95, 3.71], [9.98, 0.03, 7.28], [3.98, 2.75, 10.84], [10.52, 2.77, 6.77], [2.13, 8.74, 6.66], [9.16, 5.72, 7.52], [4.74, 8.71, 7.79], [1.05, 3.66, 0.35], [0.23, 1.21, 10.04], [7.84, 8.4, 0.84], [5.64, 8.97, 1.96], [1.09, 3.27, 8.6], [6.88, 5.1, 9.34], [6.56, 0.15, 7.22], [5.54, 1.81, 9.33], [7.69, 9.16, 6.06], [8.37, 6.48, 4.77], [0.33, 1.43, 1.97], [2.52, 8.5, 2.1], [1.0, 6.08, 8.16], [0.1, 3.25, 4.05], [3.81, 0.12, 8.84], [1.72, 4.13, 6.39], [8.65, 2.79, 2.76], [5.54, 3.58, 7.61], [6.78, 3.21, 0.17], [2.58, 8.33, 9.17], [3.22, 2.4, 7.2], [8.29, 8.88, 3.54], [3.69, 6.43, 7.12], [5.51, 2.06, 5.38], [3.97, 3.76, 2.26], [0.39, 7.08, 10.67], [4.43, 6.53, 2.74], [1.22, 1.11, 5.78], [6.24, 4.35, 3.94], [1.64, 9.95, 4.47], [3.8, 4.74, 9.06], [3.78, 10.87, 6.31], [5.44, 7.75, 10.38], [10.13, 10.68, 4.8], [6.2, 1.94, 2.57], [9.74, 5.4, 2.96], [3.64, 4.73, 4.84], [9.48, 2.76, 0.36], [10.56, 8.56, 8.77], [10.66, 5.33, 5.61], [7.22, 6.26, 2.14], [8.71, 6.49, 10.44], [1.36, 10.53, 7.98], [10.26, 7.76, 1.91], [8.97, 10.11, 9.89], [6.46, 9.96, 9.61], [2.73, 0.77, 0.67], [8.0, 0.94, 4.68], [9.84, 4.14, 9.16], [10.48, 8.4, 6.01], [1.9, 6.82, 4.65], [7.6, 7.78, 8.14], [2.76, 6.39, 0.1], [5.08, 5.16, 0.15], [1.56, 5.16, 2.32], [0.38, 9.83, 0.09], [7.85, 0.25, 1.12], [8.47, 3.44, 5.2], [5.19, 0.34, 0.66], [4.05, 10.65, 3.25]], "Ta": [[2.93, 0.33, 4.68], [10.93, 4.67, 7.5], [8.65, 7.17, 2.88], [10.55, 10.59, 9.03], [6.5, 9.32, 7.82], [4.18, 8.38, 2.97], [5.48, 3.72, 9.63], [6.56, 9.89, 0.53], [7.86, 2.14, 1.19], [0.57, 9.97, 6.14], [6.88, 2.61, 4.3]], "Zr": [[8.82, 7.5, 6.51], [9.99, 1.81, 5.13], [6.72, 6.43, 0.2], [10.73, 3.3, 2.02], [3.98, 6.9, 9.31], [1.54, 4.95, 4.47], [9.69, 8.39, 10.84], [3.01, 4.45, 0.61], [3.8, 4.39, 6.89], [1.29, 7.06, 1.53], [5.01, 1.39, 7.36], [4.11, 1.59, 2.11]]}}, "density": {"method": "The volume that VASP's r²SCAN+rVV10 gave after the learned potential's quench.", "known_error": "It was 4% from the measured density (root mean square) in 45 oxide glasses and dense films.", "g_per_cm3": 5.68}, "thermal_conductivity": {"method": "Calculated by the harmonic theory of Allen and Feldman, in r²SCAN+rVV10 without spin, by our plane-wave PAW DFT code. That relaxed the cell's atoms again at its volume, to 0.003 eV/Å, and found its force constants by perturbation theory, at 500 eV and Γ. They were interpolated to 4×4×4 wavevectors, with the long-ranged forces of the Born charges. A mode's diffusivity sums its couplings to the others by the heat flux, and we gave that sum's delta function a Gaussian's standard deviation of 1.2 meV, which is four spacings of the lower half of the modes. The modes have Bose–Einstein statistics, and the structure is frozen at every temperature. Anharmonicity, the long free paths of sound waves, any electrons' heat and a film's interfaces are left out.", "known_error": "It usually reads low, and it failed its check on films. For about 55 bulk oxide glasses at room temperature, it gave a median 0.8 of the measured value, and 0.65 to 1.1 for eight in ten. About a quarter of those were measured as diffusivities, which we multiplied by our own heat capacities. For 19 oxide and nitride films the median was 0.8 too, but that range was 0.5 to 1.6, and it predicted the changes between one laboratory's films no better than assuming none. In–Zn and In–Ga–Zn oxides read 0.45 to 0.75, and no oxide of Hf or Zr could be checked. Other temperatures are nearly unchecked, and the cold values can be much lower still, as Si₃N₄'s was at 100 K.", "cautions": ["Some of these results are doubtful; see the notes after them."], "at_300_k_w_per_m_k": 0.81, "along_x_y_and_z_at_300_k_w_per_m_k": [0.779, 0.832, 0.819], "by_temperature_w_per_m_k": {"100 K": 0.385, "150 K": 0.541, "200 K": 0.658, "250 K": 0.745, "300 K": 0.81, "400 K": 0.894, "500 K": 0.943, "600 K": 0.973}, "notes_on_the_results": {"cautions": ["In this cell, some interpolated modes away from Γ are imaginary, and are left out."]}}, "dielectric_response": {"method": "Perturbation theory in r²SCAN+rVV10 by our DFT code, on a shifted 2×2×2 mesh, with the ions' part from the harmonic modes at Γ. One soft mode can dominate that part in a cell.", "known_error": "These weren't themselves checked against measurements. In 356 oxide cells both constants were a median 2% above those of a method in VASP, whose static constant erred by about 25% against measured oxides. That one was 1.6 to 1.8 times too high for five of nine films with much La or Zr, and only 0.4 to 0.6 of the four highest measured constants, those of Nb₂O₅, SrTa₂O₆, LaLuO₃ and a bismuth borate.", "electronic_dielectric_constant": 3.89, "static_dielectric_constant": 15.4, "mean_born_charges_e": {"Al": 3.07, "O": -2.26, "Ta": 5.57, "Zr": 4.9}}, "run_times": ["r²SCAN+rVV10 relaxation, perturbation theory with a field and Allen–Feldman sums in our DFT code (102 atoms): 598 s on 16 vCPUs (AMD EPYC)."]}